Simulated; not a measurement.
{"formula": "NdCo3P2", "space_group": "Pmmn", "property": "relaxed structure and formation energy", "method": {"name": "r²SCAN", "program": "our DFT code", "known_error": "On magnetic metals in our tests, it missed measured formation enthalpies by 0.08 eV per atom and volumes by 2% on average. Its competing phases and elements may have used any of our builds. Put on one zero, their energies agreed within 0.13 meV per atom in nine of ten, but about one magnetic run in fifty ended in another state."}, "notes": ["A learned potential took the relaxation's first steps, and DFT finished it. No distortion of lower symmetry was looked for, except any that an order of spins or orbitals brings, so the crystal may be unstable against one.", "The hull is built from a list of measured and predicted phases of these elements, in the same method. Most of those were relaxed by a learned potential and then loosely by DFT, which in a few left the potential's cell as it was.", "The states at the Fermi level are averaged over about 0.1 eV.", "A label such as Nd1 counts that element's sites, in the structure's order.", "The formation energy is relative to double hcp Nd, ferromagnetic fcc Co (lower in r²SCAN than its usual form) and black P (measured enthalpies usually start from red P or else from white P, which lies higher).", "Our list of phases has no other structure of this formula, so none was compared.", "Nd is calculated as trivalent, with its 4f electrons held in the core, so their moment and levels are left out. Its PAW file is pslibrary's, regenerated with an added f projector that was set by agreement with VASP.", "Holding 4f in the core leaves false steps in formation energy from one lanthanide to the next. The energy above the hull mostly cancels these steps. r²SCAN puts the magnetic metals Cr, Fe and Co too low in energy beside many of their compounds, so one that has been made can seem unstable, most of all where that element is among its competing phases. In our tests, the formation energies of CoSb, Co₂P, Zr₂Co, HfCo₂, FeGe, FeSi and Cr₃Si lay about 0.1 to 0.2 eV per atom above measured ones, but those of Pt's alloys with Cr or Fe (CrPt₃, FePt, FePt₃ and Fe₃Pt) lay about as far below. A frozen 4f shell overstates the lanthanides' contraction.", "r²SCAN can give a metal moments that are too large, or that the real one lacks, and can choose the wrong order."], "values": {"formation_energy_eV_per_atom": -0.804, "energy_above_hull_meV_per_atom": 28, "band_gap_eV": 0.0, "states_at_fermi_level_per_eV_per_atom": 0.47, "unenhanced_sommerfeld_coefficient_mJ_per_K2_per_mol_of_atoms": 1.12, "density_g_per_cm3": 7.76, "volume_Å3_per_atom": 13.66, "magnetic_order_without_4f_moments": "ferrimagnetic", "kind_of_order_is_decided_in_this_method": true, "net_moment_without_4f_moments_μB_per_formula_unit": 1.26, "dimensions_of_bonding": 3, "is_polar": false, "nearest_neighbours_Å": {"Co–P": 2.15, "Nd–P": 2.86}, "neighbours": {"Nd1": "6 P (2 at 2.93 and 4 at 3.04 Å), 10 Co at 2.97 to 3.21 Å and 2 Nd at 3.77 Å [NdP₆ trigonal prism; 2 more P at 3.58 Å]", "Nd2": "6 P (2 at 2.86, 2 at 2.93 and 2 at 2.95 Å), 10 Co at 2.93 to 3.39 Å and 2 Nd at 3.77 Å [NdP₆ trigonal prism; 1 more P at 3.69 Å]", "Co1": "4 P (2 at 2.15 and 2 at 2.26 Å), 6 Co (4 at 2.58 and 2 at 2.77 Å) and 2 Nd at 3.08 Å [CoP₄ tetrahedron, angles 97 to 113°]", "Co2": "5 P (1 at 2.30 and 4 at 2.55 Å) and 8 Co (2 at 2.60, 2 at 2.77 and 4 at 2.80 Å)", "Co3": "3 P (1 at 2.25 and 2 at 2.37 Å) and 6 Nd (4 at 2.93 and 2 at 2.97 Å) [CoP₃ trigonal plane]", "Co4": "4 P (1 at 2.30, 2 at 2.33 and 1 at 2.35 Å), 5 Co (1 at 2.44, 2 at 2.75 and 2 at 2.80 Å) and 3 Nd (2 at 2.99 and 1 at 3.13 Å) [CoP₄ tetrahedron]", "Co5": "4 P (2 at 2.22, 1 at 2.27 and 1 at 2.42 Å), 4 Co (2 at 2.75 and 2 at 2.77 Å) and 4 Nd (1 at 2.99, 2 at 3.06 and 1 at 3.21 Å) [CoP₄ tetrahedron, angles 104 to 117°]", "Co6": "4 P (1 at 2.22, 1 at 2.27 and 2 at 2.30 Å), 5 Co (4 at 2.58 and 1 at 2.60 Å) and 3 Nd (1 at 3.04 and 2 at 3.14 Å) [CoP₄ tetrahedron]", "P1 and P3": "7 Co at 2.15 to 2.55 Å and 2 Nd at 2.86 to 2.93 Å", "P2": "5 Co (2 at 2.22, 1 at 2.25 and 2 at 2.26 Å) and 4 Nd at 2.95 Å", "P4": "5 Co at 2.22 to 2.37 Å and 4 Nd (2 at 2.93 and 2 at 3.04 Å)"}, "lowest_mixture_of_other_formulas": [{"formula": "NdCo5P3", "space_group": "Pnma", "share_of_atoms": 0.75, "formation_energy_eV_per_atom": -0.71, "structure_is_from": "the Materials Project"}, {"formula": "NdP", "space_group": "Fm-3m", "share_of_atoms": 0.167, "formation_energy_eV_per_atom": -1.793, "structure_is_from": "the Materials Project"}, {"formula": "Co", "share_of_atoms": 0.083}], "energy_above_that_mixture_meV_per_atom": 28}, "structure": {"origin_choice": 2, "cell": {"a": 3.771, "b": 10.556, "c": 12.36}, "sites": [["Nd", "2a", 0.25, 0.25, 0.0184], ["Nd", "4e", 0.25, 0.0648, 0.2935], ["Co", "2a", 0.25, 0.25, 0.4861], ["Co", "2b", 0.25, 0.75, 0.3496], ["Co", "2b", 0.25, 0.75, 0.7963], ["Co", "4e", 0.25, 0.1345, 0.7856], ["Co", "4e", 0.25, 0.5476, 0.071], ["Co", "4e", 0.25, 0.5836, 0.5042], ["P", "2b", 0.25, 0.75, 0.1634], ["P", "2b", 0.25, 0.75, 0.6142], ["P", "4e", 0.25, 0.0979, 0.6019], ["P", "4e", 0.25, 0.5528, 0.8878]], "relaxed_in": "r²SCAN", "before_relaxation": {"source": "a calculated one from the Materials Project", "space_group": "Pmmn", "origin_choice": 2, "cell": {"a": 3.767, "b": 10.66, "c": 12.403}, "sites": [["Nd", "2a", 0.25, 0.25, 0.0211], ["Nd", "4e", 0.25, 0.0688, 0.2941], ["Co", "2a", 0.25, 0.25, 0.4909], ["Co", "2b", 0.25, 0.75, 0.3422], ["Co", "2b", 0.25, 0.75, 0.7945], ["Co", "4e", 0.25, 0.1316, 0.7898], ["Co", "4e", 0.25, 0.5461, 0.0696], ["Co", "4e", 0.25, 0.583, 0.5025], ["P", "2b", 0.25, 0.75, 0.1601], ["P", "2b", 0.25, 0.75, 0.6124], ["P", "4e", 0.25, 0.0976, 0.6059], ["P", "4e", 0.25, 0.5571, 0.8861]]}}, "notes_on_the_results": {"notes": ["Through its 6 P, each Nd shares faces with 2 Nd, edges with 2 Nd and 10 Co, and corners with 4 Nd (Nd–P–Nd 131 to 134°) and 14 Co. Through its 3 to 5 P, each Co shares edges with 2 to 6 Nd and 0 to 10 Co, and corners with 0 to 8 Nd and 8 to 12 Co (Co–P–Co 104 to 149°).", "The relaxed crystal is itself among the listed phases, one from the Materials Project, and the Materials Project or the COD lists a sample in its space group."]}, "run_times": {"relaxation_and_ground_state": ["The learned potential PET-OMat, first guess at the structure, which DFT may not use (36 atoms): 14 s on 4 vCPUs (AMD EPYC).", "Our DFT code, r²SCAN single point (36 atoms, 20 k-points, spin-polarised): 4.1 min on 4 vCPUs (AMD EPYC).", "Our DFT code, r²SCAN single point (36 atoms, 96 k-points, spin-polarised, light settings): 10 min on 32 vCPUs (Intel Xeon).", "Our DFT code, r²SCAN relaxation, 3 runs (spin-polarised, 6 steps): from 2.2 min (36 atoms, 90 k-points) to 3.6 min (72 atoms, 54 k-points) on 16 vCPUs (AMD EPYC), summing to 9.4 min.", "Our DFT code, r²SCAN single point, 80 runs: from 14 s (36 atoms, 96 k-points, light settings) to 7.2 min (36 atoms, 96 k-points, spin-polarised, light settings) on 16 vCPUs, summing to 2.8 h.", "Our DFT code, r²SCAN single point, with its SCF unconverged (36 atoms, 96 k-points, spin-polarised, light settings): 6.0 min on 16 vCPUs (AMD EPYC).", "Our DFT code, r²SCAN single point with band energies (36 atoms, 180 k-points, bands at 120 k-points, spin-polarised): 3.3 min on 16 vCPUs (AMD EPYC).", "Together these used 56 vCPU-hours."]}}